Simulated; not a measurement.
{"formula": "Ba2BiSbO6", "space_group": "C2/m", "property": "point defect", "of": {"defect": "Ba on Bi's site"}, "method": {"name": "HSE06 supercell at one k-point, with the atoms held where r²SCAN left them after a search in PBEsol, and corrected for its size", "program": "VASP 6.6.1, with our DFT code for the band gap and the permittivities, and pydefect 0.10.1 for the correction", "known_error": "This sort of defect wasn't checked systematically, but donors' levels deeper than 0.1 eV were 0.3 eV from measured ones on average, and anion vacancies' 0.5 eV."}, "notes": ["Charges from +1 to −1 were calculated, in a supercell of 60 atoms whose images lie 10.5 Å apart. There, at one mean-value k-point, away from Γ, VASP relaxed eight defect structures with PBEsol, and then, with r²SCAN, the best at each charge that the defect held. A relaxation stops, often at its first step in the second functional, once it is predicted to gain under 4 meV more in the first or 8 meV in the second, and that gain is counted. One that runs out of steps may have up to 50 meV left. The size correction (after Kumagai and Oba) uses a static permittivity of 28 to 32 by axis.", "Only the nearest neighbours are listed, so longer bonds may be left out.", "A shallow level's depth isn't the hybrid's own, since the model takes its mass and permittivity from the study in r²SCAN. In such a compound of Bi, HSE06's gap may be too wide as well as too narrow, and the levels' depths err with it.", "The remaining notes are on the crystal's structure and ground state.", "With spin–orbit coupling a gap in r²SCAN is usually too narrow, so it needn't be nearer the real one than the gap without."], "caution": "Some of these results are doubtful; see the notes after them.", "structure": {"cell": {"a": 10.465, "b": 6.041, "c": 6.094, "beta": 125.32}, "sites": [["Ba", "4i", 0.2489, 0, 0.7459], ["Bi", "2a", 0, 0, 0], ["Sb", "2d", 0, 0.5, 0.5], ["O", "4i", 0.2692, 0, 0.2141], ["O", "8j", 0.0294, 0.2666, 0.2999]], "relaxed_in": "r²SCAN", "starting_structure": "a measured one from the Crystallography Open Database"}, "values": {"host_band_gap_eV": 2.81, "stable_charges": [0, -1], "transition_levels": [{"charges": "0/-1", "above_valence_band_eV": 0.01, "below_conduction_band_eV": 2.8, "kind": "shallow acceptor"}]}, "ground_state": {"method": "r²SCAN", "program": "our DFT code", "energy_above_hull_meV_per_atom": 0, "magnetic_order": "none"}, "notes_on_the_results": {"notes": ["VASP then ran HSE06 on two of the defect's structures and on the perfect cell, with the atoms held. Those are the states that were stable in r²SCAN or might become so, and the hybrid hasn't tested any other charge. The valence-band top is the perfect cell's highest level, moved by r²SCAN's step from its k-point to the true top, and the gap of 2.8 eV is HSE06's by our DFT code. These values leave out spin–orbit coupling, which narrows the ground state's gap by 0.26 eV.", "As the Fermi level rises through the gap, the defect's charge goes from 0 to −1. (0/−1) is shallow: no deeper state of its hole was found, and a hydrogen-like model with a calculated band mass of 0.75 free-electron masses binds it by roughly 0.011 eV. No positive state was found to be stable in the gap.", "Counting from the valence-band top, the study from r²SCAN's energies, in the same gap, has (0/−1) shallow, about 0.011 eV from the valence-band top by a hydrogen-like model.", "At a charge of −1, it has 6 O at 2.47 Å, where Bi had 6 O at 2.32 Å.", "In HSE06 some of the charge is in a band at a charge of 0, so that state is left out.", "These further numbers aren't settled. A state at a charge of 0 isn't counted, since some of the charge is in a band. If it is counted, then by HSE06's own states, at 0 and −1, (0/−1) lies 0.22 eV above the valence-band top. The energy of so spread a hole depends on the cell. At its one k-point, the perfect crystal's highest filled level lies 0.05 eV below the valence-band top, and the hole gains up to 0.14 eV by exchange with itself.", "The remaining notes are on the crystal's structure and ground state.", "Without spin–orbit coupling, a wide gap in r²SCAN of an oxide of Bi is typically within about 10% of the measured edge of absorption."]}, "run_times": {"this_property": ["Our DFT code, r²SCAN single point (10 atoms, 4×4×4 k-mesh): 8 s on 4 vCPUs (AMD EPYC).", "Our DFT code, HSE06 single point with band energies (10 atoms, 4×4×4 k-mesh, bands at 3 k-points): 40 s on 16 vCPUs (AMD EPYC).", "Our DFT code, r²SCAN single point with band energies (10 atoms, 5×5×5 k-mesh, bands at 4 k-points): 10 s on 4 vCPUs (AMD EPYC).", "Our DFT code, r²SCAN DFPT Γ-point phonons, permittivity and Born charges with their ground state (10 atoms, 4×4×4 k-mesh, further k-points of its own for the field's response): 22 s on 16 vCPUs (AMD EPYC).", "pydefect, finite-size charge corrections, 9 runs: 2 to 3 s each on 4 vCPUs, summing to 21 s.", "Its runs, timed or not, include those on the perfect crystal, and the semilocal search for the defect's structures."]}}